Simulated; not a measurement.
{"formula": "CaPd4Sn6", "space_group": "I-42m", "property": "plasma frequency and Fermi velocity", "method": {"name": "r²SCAN", "program": "The DFT code and BoltzTraP2 26.3.1", "known_error": "In our tests on 28 metals, its plasma frequencies missed the measured ones by 13% in the median and were mostly too high, most of all in the magnets Fe and FeSn, at 1.7 and 2.6 times the measured."}, "notes": ["BoltzTraP2 interpolated the bands from 1330 irreducible k-points. The sums over the Fermi surface are at 300 K, without spin–orbit coupling. The plasma frequency is Drude's, unscreened. All electrons are taken to have one mean free path λ, which isn't calculated. Correlations that make electrons heavier are left out."], "structure": {"cell": {"a": 7.104, "c": 9.857}, "sites": [["Ca", "2a", 0, 0, 0], ["Pd", "8i", 0.1916, 0.1916, 0.4258], ["Sn", "4c", 0, 0.5, 0], ["Sn", "8i", 0.1605, 0.1605, 0.7041]], "relaxed_in": "r²SCAN", "starting_structure": "a calculated one from the Alexandria database"}, "values": {"plasma_frequency_eV": 3.82, "rms_fermi_velocity_1e5_m_per_s": 4.8, "resistivity_times_mean_free_path_1e-16_ohm_m2": 18.1, "lowest_plasma_frequency_eV": 3.11, "highest_plasma_frequency_eV": 4.13, "resistivity_times_mean_free_path_along_best_axis_1e-16_ohm_m2": 15.4, "resistivity_times_mean_free_path_along_worst_axis_1e-16_ohm_m2": 27.9}, "ground_state": {"method": "r²SCAN", "program": "dft", "energy_above_hull_meV_per_atom": 85, "magnetic_order": "none"}, "notes_on_the_results": {"notes": ["The plasma frequency is 4.13 eV in the ab plane and 3.11 along c, with a root mean square of 3.82. On their own k-mesh, these sums have 0.55 states per eV and atom at the Fermi level.", "The resistivity times λ is 15.4 × 10⁻¹⁶ Ω m² in the ab plane and 27.9 along c, with a harmonic mean of 18.1."]}, "run_times": {"this_property": ["r²SCAN single point with band energies (11 atoms, 192 k-points, bands at 40 k-points): 37 s on 4 vCPUs (Intel Xeon).", "r²SCAN single point with band energies, 9 runs (11 atoms, 192 k-points): from 14 s (bands at 102 k-points) to 2.3 min (bands at 665 k-points) on 16 vCPUs, summing to 8.6 min.", "BoltzTraP2, band interpolation and Boltzmann transport, 5 runs (11 atoms, 7 bands): from 6 s (102 irreducible k-points) to 15 s (1,330 irreducible k-points) on 4 vCPUs (AMD EPYC), summing to 45 s.", "Together these used 2.4 vCPU-hours."]}}